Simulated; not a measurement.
{"formula": "ScPdSn", "space_group": "P-62c", "property": "orbital make-up of the electronic states", "method": {"name": "r²SCAN, with Löwdin's projections of the states", "program": "our DFT code", "known_error": "In our tests on 61 crystals, our DFT code and VASP agreed within 0.05 eV on a centre and 1 point on a share nine times in ten, but another choice of orbitals often changes a share by 10 to 60% of itself, and typically moves a centre by 0.1 eV, or by 0.3 for an early metal's d and 0.7 for a metal's p."}, "notes": ["Our DFT code projects the states on free atoms' orbitals, made orthogonal by Löwdin's method, and our own script averages over energy, so counts and shares are approximate.", "A shell's centre is the mean energy of the middle 80% of its filled states, over all its element's atoms, and its marks are the means around their 10% and 90% points. Its count includes its share of the bonds, so a formally empty shell has one too.", "Energies are from the Fermi level, and states are counted down to −12 eV, or −17 for Sc 3d, Sn 5s and Sn 5p. A shell may have gaps between its marks, so its centre is a mean and needn't be a level. Weight in a distant band can pull a mark far out, and the centre too.", "Densities of states are of both spins, and are converged to about 5%, except beside narrow peaks and in dips. Those at the Fermi level are averaged over about 0.1 eV, so beside a steep edge they take in its tail.", "The rest of the states lies in shells that aren't named, such as most elements' outer s, or in no orbital, as between the atoms. Most metals' empty p shells aren't projected on, so their neighbours' counts and shares take in part of that weight.", "The d shell of Sc is wide enough to take in part of the neighbours' states, so its weight in the filled states and at the Fermi level can be too high.", "These states are calculated without spin–orbit coupling, which would split Sn 5p."], "values": {"filled_shells": {"Sc 3d": {"electrons_per_atom": 1.8, "centre_eV": -2.16, "lower_mark_eV": -5.6, "upper_mark_eV": -0.3}, "Pd 4d": {"electrons_per_atom": 9.3, "centre_eV": -3.76, "lower_mark_eV": -4.9, "upper_mark_eV": -2.4}, "Sn 5s": {"electrons_per_atom": 1.4, "centre_eV": -8.01, "lower_mark_eV": -9.7, "upper_mark_eV": -2.9}, "Sn 5p": {"electrons_per_atom": 3.0, "centre_eV": -3.19, "lower_mark_eV": -5.8, "upper_mark_eV": -0.9}}, "states_at_the_fermi_level_per_eV_per_atom": 0.33, "mean_states_per_eV_per_atom_in_ranges_from_the_fermi_level": {"−1.5 to 0 eV": 0.47, "−0.3 to 0 eV": 0.42, "0 to 0.3 eV": 0.23, "0 to 1.5 eV": 0.68}, "shares_at_the_fermi_level_percent": {"Sc 3d": 46, "Sn 5p": 21, "Pd 4d": 12, "Sn 5s": 4, "the rest": 17}, "states_at_the_fermi_level_per_eV_per_atom_of_its_element": {"Sc 3d": 0.46, "Pd 4d": 0.11, "Sn 5s": 0.041, "Sn 5p": 0.21}}, "structure": {"cell": {"a": 7.491, "c": 7.191}, "sites": [["Sc", "6h", 0.0143, 0.4002, 0.25], ["Pd", "2b", 0, 0, 0.25], ["Pd", "4f", "1/3", "2/3", 0.5318], ["Sn", "6g", 0.7249, 0, 0]], "relaxed_in": "r²SCAN", "starting_structure": "a calculated one from the Materials Project"}, "ground_state": {"method": "r²SCAN", "program": "our DFT code", "energy_above_hull_meV_per_atom": 0, "magnetic_order": "none"}, "notes_on_the_results": {"notes": ["Within 1.5 eV of the Fermi level the density of states, per eV and atom and averaged over about 0.1 eV, is highest (1.16) at +1.20 eV. Within 1.5 eV of the Fermi level it is lowest (0.18) at +0.25 eV."]}, "run_times": {"this_property": ["Our DFT code, r²SCAN single point with density of states (18 atoms, 180 k-points, 900-point k-mesh for the density of states): 50 s on 16 vCPUs (AMD EPYC)."]}}